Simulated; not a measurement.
{"formula": "NiRh4Ir5", "space_group": "P4/mmm", "property": "optical response and colour of a metal", "method": {"name": "r²SCAN", "program": "dft", "known_error": "In our tests on 21 metals, its reflectance near 633 nm missed the measured one by 4 percentage points in the median, but by 19 to 28 in copper, TiN and AuAl₂, and in an earlier test by 38 in VN."}, "notes": ["The spectrum is that of independent particles, without local fields or spin–orbit coupling. The free electrons' damping isn't calculated, but taken as 0.1 eV. The transitions between bands are smeared by 0.1 eV, and their lifetimes, which would smooth peaks and dips, are left out.", "A reflectance is a flat surface's at normal incidence, and the colour is that of its mirror reflection in daylight. They and ε are means over polarisations. The film is free-standing and has that mean ε, and the sunlight is AM1.5G. The sphere is far smaller than the wavelength, and a value for a range is a mean over photon energy.", "The lowest plasmon is taken as the first energy at which ε₁ rises through zero with an ε₂ under 2, or under 5 if that zero is sharp."], "values": {"unscreened_plasma_energy_of_free_electrons_eV": 8.33, "least_unscreened_plasma_energy_over_polarisations_eV": 7.44, "polarisation_of_plasmon_and_onset": "across c", "lowest_plasmon_eV": null, "interband_onset_eV": null, "reflectance_percent": {"450 nm": 77, "550 nm": 79, "633 nm": 78, "650 nm": 79}, "permittivity_at_633_nm": {"ε1": -30, "ε2": 37}, "interband_ε2": {"0.5 eV": 152, "0.75 eV": 83, "1 eV": 58, "1.25 eV": 47, "1.5 eV": 43, "2 eV": 35, "3 eV": 15, "5 eV": 4.3}, "plasmonic_quality_−ε1/ε2_at_633_nm": 0.83, "colour_CIELAB": {"L*": 91, "a*": 0, "b*": 1, "C*": 1}, "sunlight_absorbed_by_an_opaque_piece_percent": 19, "daylight_through_a_10_nm_film_percent": 9, "width_of_hyperbolic_range_eV": 0.0, "absorption_of_a_small_sphere_in_water_um2_per_um3": {"400 to 700 nm": 6.7, "700 to 1350 nm": 1.7}, "mean_interband_ε2_from_800_to_2500_nm": 69}, "structure": {"cell": {"a": 2.695, "c": 18.773}, "sites": [["Ni", "1a", 0, 0, 0], ["Rh", "2g", 0, 0, 0.1936], ["Rh", "2g", 0, 0, 0.398], ["Ir", "1d", 0.5, 0.5, 0.5], ["Ir", "2h", 0.5, 0.5, 0.092], ["Ir", "2h", 0.5, 0.5, 0.2957]], "relaxed_in": "r²SCAN", "starting_structure": "a calculated one from the Alexandria database"}, "ground_state": {"method": "r²SCAN", "program": "dft", "energy_above_hull_meV_per_atom": 26, "magnetic_order": "none"}, "notes_on_the_results": {"notes": ["The free electrons' plasma energy is 8.33 eV (8.7 across c and 7.4 along c). The plasmon is given for light polarised across c, where the crystal conducts best. That polarisation's ε₁ first rises through zero at 9.05 eV, but with an ε₂ of 2.3 that is too damped to count as a plasmon. With such a loss a zero counts only if its width is under a fifth of its energy, and this one's width is 2.33 eV. That polarisation has no plasmon up to 24 eV.", "For light polarised across c, the ε₂ of the transitions between bands is already over 1 at 0.3 eV, the lowest energy that is looked at, so no onset is given.", "The absorption of a small sphere of it in water has no strong, clear peak between 0.5 and 5 eV, but rises to 65 μm² per μm³ by 5 eV. The sphere's plasmon needs ε₁ near −3.5 and a small ε₂."]}, "run_times": {"this_property": ["r²SCAN single point with independent-particle optics (10 atoms, 512 k-points, 128-point k-mesh for the optics, 185 bands, k·p interpolation between the k-points): 87 s on 4 vCPUs (AMD EPYC)."]}}